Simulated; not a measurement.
{"formula": "MgGe2Se3", "space_group": "Immm", "property": "effective masses", "method": {"name": "r²SCAN without spin–orbit coupling or phonons, as the bare bands' conductivity masses, averaged over each edge's carriers at 300 K", "program": "The DFT code and BoltzTraP2 26.3.1", "known_error": "In our tests against HSE06 with spin–orbit coupling, r²SCAN's mean masses were 8% off for the electrons of 12 semiconductors and 13% off for the holes of nine, which were mostly too light."}, "notes": ["A carrier's mass is the harmonic mean over directions.", "The distance to the next band is the least at one k-point, among the states within 0.1 eV of the edge.", "Coordinates of k are in the reciprocal axes of the conventional cell."], "values": {"electron_mass_mₑ": 0.15, "electron_masses_by_direction_mₑ": {"along b": 0.059, "along a": 0.65, "along c": 1.2}, "electron_density_of_states_mass_mₑ": 0.54, "effective_density_of_conduction_states_at_300_K_per_cm3": 1e+19, "conduction_bottom_at": "zone-boundary point k = (0.5, 0.5, 0)", "distance_to_the_next_conduction_band_eV": 0.2, "hole_mass_mₑ": 0.16, "hole_masses_by_direction_mₑ": {"along b": 0.071, "along c": 0.38, "along a": 0.53}, "hole_density_of_states_mass_mₑ": 0.4, "effective_density_of_valence_states_at_300_K_per_cm3": 6.2e+18, "valence_top_at": "near k = (0, 0.58, 0)", "distance_to_the_next_valence_band_eV": 1.81}, "structure": {"cell": {"a": 3.962, "b": 5.588, "c": 11.849}, "sites": [["Mg", "2a", 0, 0, 0], ["Ge", "4i", 0, 0, 0.335], ["Se", "2d", 0.5, 0, 0.5], ["Se", "4j", 0.5, 0, 0.1613]], "relaxed_in": "r²SCAN", "starting_structure": "a calculated one from the Alexandria database"}, "ground_state": {"method": "r²SCAN", "program": "dft", "energy_above_hull_meV_per_atom": 106, "magnetic_order": "none"}, "notes_on_the_results": {"notes": ["The remaining notes are on the crystal's structure and ground state.", "At its size, the gap in r²SCAN is typically 20 to 40% too narrow, by our tests, and can be under half the real one."]}, "run_times": {"this_property": ["r²SCAN single point with band energies, 3 runs (6 atoms, 200 k-points): from 10 s (bands at 77 k-points) to 25 s (bands at 267 k-points) on 4 vCPUs (AMD EPYC), summing to 47 s.", "r²SCAN single point with band energies, 3 runs (6 atoms, 200 k-points): from 8 s to 10 s (both of those: bands at 320 k-points) on 16 vCPUs (AMD EPYC), summing to 28 s.", "BoltzTraP2, band interpolation and Boltzmann transport (6 atoms, 3 bands, 679 irreducible k-points): 26 s on 4 vCPUs (AMD EPYC).", "Together these used 12 vCPU-minutes."]}}